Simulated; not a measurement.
{"formula": "ZrNb2As", "space_group": "Cmcm", "property": "optical response and colour of a metal", "method": {"name": "r²SCAN", "program": "our DFT code", "known_error": "In our tests on 21 metals, its reflectance near 633 nm missed the measured one by 4 percentage points in the median, but by 19 to 28 in copper, TiN and AuAl₂, and in an earlier test by 38 in VN."}, "notes": ["The spectrum is that of independent particles, without local fields or spin–orbit coupling. The free electrons' damping isn't calculated, but taken as 0.1 eV. The transitions between bands are smeared by 0.1 eV, and their lifetimes, which would smooth peaks and dips, are left out.", "A reflectance is a flat surface's at normal incidence, and the colour is that of its mirror reflection in daylight. They and ε are means over polarisations. The film is free-standing and has that mean ε, and the sunlight is AM1.5G. The sphere is far smaller than the wavelength, and a value for a range is a mean over photon energy.", "The lowest plasmon is taken as the first energy at which ε₁ rises through zero with an ε₂ under 2, or under 5 if that zero is sharp. The strongest peak of energy loss can lie far higher. Over 8 eV ε₁ often grazes zero, so the plasmon can be many eV wide, and another zero could have counted. Its energy hasn't been tested against measurement."], "structure": {"cell": {"a": 3.583, "b": 10.097, "c": 8.241}, "sites": [["Zr", "4c", 0, 0.0385, 0.25], ["Nb", "8f", 0, 0.3522, 0.052], ["As", "4c", 0, 0.7529, 0.25]], "relaxed_in": "r²SCAN", "starting_structure": "a calculated one from the Alexandria database"}, "values": {"unscreened_plasma_energy_of_free_electrons_eV": 3.69, "least_unscreened_plasma_energy_over_polarisations_eV": 3.53, "polarisation_of_plasmon_and_onset": "none, as they are those of the mean ε", "lowest_plasmon_eV": 19.63, "interband_onset_eV": null, "reflectance_percent": {"450 nm": 50, "550 nm": 53, "633 nm": 52, "650 nm": 52}, "permittivity_at_633_nm": {"ε1": 5.7, "ε2": 22}, "interband_ε2": {"0.5 eV": 35, "0.75 eV": 35, "1 eV": 33, "1.25 eV": 30, "1.5 eV": 27, "2 eV": 22, "3 eV": 16, "5 eV": 12}, "colour_CIELAB": {"L*": 77, "a*": -1, "b*": 2, "C*": 3}, "sunlight_absorbed_by_an_opaque_piece_percent": 45, "daylight_through_a_10_nm_film_percent": 20, "width_of_hyperbolic_range_eV": 0.0, "absorption_of_a_small_sphere_in_water_um2_per_um3": {"400 to 700 nm": 12, "700 to 1350 nm": 4.3}, "mean_interband_ε2_from_800_to_2500_nm": 32}, "ground_state": {"method": "r²SCAN", "program": "our DFT code", "energy_above_hull_meV_per_atom": 82, "magnetic_order": "none"}, "repeats": [{"of": "a metal's optical spectrum", "report": ["Where the record gives no value, any figure that this repeat has for it isn't a value either.", "Optical spectrum by independent particles, in VASP with r²SCAN, on the structure that r²SCAN relaxed in our DFT code, without local fields or spin–orbit coupling. It takes from our DFT code what the highest bands add to ε₁. The free electrons' damping isn't calculated, but taken as 0.1 eV. VASP smears the transitions by 0.25 eV, against 0.1 in our DFT code, so more of the lowest ones' absorption can show at 0.5 eV.", "The free electrons' plasma energy is 3.49 eV (3.7 along a, 3.2 along b and 3.5 along c). The plasmon is given for light polarised along a, where the crystal conducts best. That polarisation's ε₁ first rises through zero at 0.60 eV, but with an ε₂ of 37 that is too damped to count as a plasmon. The lowest zero that is sharp, or has little loss, is the plasmon at 19.66 eV.", "The transitions between bands give a mean ε₂ of 37 at 0.5 eV, 33 at 1 eV, 22 at 2 eV, 17 at 3 eV and 11 at 5 eV. For light polarised along a, their ε₂ is already over 1 at 0.3 eV, the lowest energy that is looked at, so no onset is given. A clear window, in which it stays under 1 just above the plasmon, is looked for only where the plasmon lies under 5 eV.", "At 633 nm (1.96 eV) the mean ε is 5.6 + 23i, which carries no surface plasmon at this wavelength, so that the quality −ε₁/ε₂ counts as 0, and a flat surface reflects 53%, as a mean over polarisations. By axis it reflects 53% along a, 54% along b and 51% along c, a contrast of 4 points by the unrounded values.", "It reflects 50% at 450 nm, 52% at 550 nm and 53% at 650 nm. In daylight that is a lightness L* of 77, with a* = −1 (red is positive and green negative) and b* = 2 (yellow is positive and blue negative), for a chroma of 3.", "An opaque piece absorbs 45% of sunlight (AM1.5G), and a free film 10 nm thick, with its ε averaged over directions, would pass 20% of daylight.", "A sphere of it in water, far smaller than the wavelength, has a cross-section for absorption, in μm² for each μm³, of 12 from 400 to 700 nm and 4.3 from 700 to 1350 nm, as means over photon energy. It has no strong, clear peak between 0.5 and 5 eV, but rises to 47 by 5 eV. The sphere's plasmon needs ε₁ near −3.5 and a small ε₂.", "From 800 to 2500 nm the transitions between bands give a mean ε₂ of 32. Within that range their ε₂ is 37 at 0.5 eV, 35 at 0.75 eV, 33 at 1 eV, 30 at 1.25 eV and 27 at 1.5 eV.", "From 3.86 eV to 4.21 eV, ε₁ is negative for one polarisation and positive for another, and that is the widest of several such stretches. But to count as hyperbolic it has to be larger in size than ε₂ in both, and no such range is 0.05 eV wide. Within that stretch it comes nearest at 4.07 eV, where ε is −0.97 + 16i along a, 0.02 + 14i along b and 0.94 + 15i along c.", "These values are from the mean of the spectra on several k-meshes, whose plasma energies are 3.4, 3.5 and 3.6 eV."]}], "notes_on_the_results": {"notes": ["The free electrons' plasma energy is 3.69 eV (3.8 along a, 3.5 along b and 3.8 along c). The mean ε₁ first rises through zero at 0.57 eV, but with an ε₂ of 42 that is too damped to count as a plasmon. The lowest zero that is sharp, or has little loss, is the plasmon at 19.63 eV.", "Up to 8 eV, the mean ε₂ of the transitions between bands has a local peak of 35 at 0.8 eV. It is already over 1 at 0.3 eV, the lowest energy that is looked at, so no onset is given. A clear window, in which it stays under 1 just above the plasmon, is looked for only where the plasmon lies under 5 eV.", "At 633 nm, depending on the polarisation, it reflects 52% along a, 54% along b and 50% along c, a contrast of 4 points.", "The absorption of a small sphere of it in water has no strong, clear peak between 0.5 and 5 eV, but rises to 46 μm² per μm³ by 5 eV. The sphere's plasmon needs ε₁ near −3.5 and a small ε₂.", "From 3.86 eV to 4.17 eV, ε₁ is negative for one polarisation and positive for another, and that is the widest of several such stretches. But to count as hyperbolic it has to be larger in size than ε₂ in both, and no such range is 0.05 eV wide. Within that stretch it comes nearest at 4.10 eV, where ε is −1.1 + 16i along a, −0.53 + 15i along b and 1.2 + 16i along c."]}, "run_times": {"this_property": ["Our DFT code, r²SCAN single point with independent-particle optics (8 atoms, 432 k-points, 216-point k-mesh for the optics, 128 bands, k·p interpolation between the k-points): 82 s on 4 vCPUs (AMD EPYC)."]}}